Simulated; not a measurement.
{"formula": "CaPdCu4", "space_group": "F-43m", "property": "electric field gradients and quadrupole couplings", "method": {"name": "r²SCAN", "program": "dft", "known_error": "In our tests on 74 crystals, 83 quadrupole couplings of various elements lay typically 10% from the measured ones, and within 25% four times in five, though small ones can be far off."}, "notes": ["The gradients are for atoms at rest. Vzz is the tensor's principal value of largest size. A coupling is the size of eQVzz/h, for the isotope's tabulated quadrupole moment Q (Stone, IAEA, INDC(NDS)-0833, 2021)."], "values": {"sites": {"Ca": {"Vzz_1e21_V_per_m2": 0.0}, "Pd": {"Vzz_1e21_V_per_m2": 0.0}, "Cu": {"Vzz_1e21_V_per_m2": -3.72, "asymmetry": 0.0, "Vzz_axis": "along ⟨111⟩", "isotope": "63Cu", "quadrupole_coupling_size_MHz": 19.8, "highest_NQR_line_MHz": 9.88}}}, "structure": {"cell": {"a": 7.017}, "sites": [["Ca", "4a", 0, 0, 0], ["Pd", "4c", 0.25, 0.25, 0.25], ["Cu", "16e", 0.6242, 0.6242, 0.6242]], "relaxed_in": "r²SCAN", "starting_structure": "a calculated one from the Alexandria database"}, "ground_state": {"method": "r²SCAN", "program": "dft", "energy_above_hull_meV_per_atom": 44, "magnetic_order": "none"}, "notes_on_the_results": {"notes": ["Among the atoms of Cu, Vzz lies along 4 different directions.", "By Löwdin's projections, Cu's d orbitals hold 9.78 electrons, and dxy + dx²−y² − (dxz + dyz)/2 − dz² is +0.03, with z along the axis of Vzz. These counts move charge from anions to cations, so they compare only between sites with like neighbours, and to about 0.03 electron. A positive imbalance makes Vzz more positive, but uneven p orbitals, which aren't counted, often outweigh it."]}, "run_times": {"this_property": ["r²SCAN single point with electric field gradients, 2 runs (6 atoms): 23 s (13×13×13 k-mesh) and 58 s (17×17×17 k-mesh) on 4 vCPUs (Intel Xeon).", "r²SCAN single point (6 atoms, 1,024 k-points): 20 s on 4 vCPUs (Intel Xeon).", "Together these used 6.7 vCPU-minutes."]}}